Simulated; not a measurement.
{"formula": "Ca2Pt3Sn", "space_group": "R-3m", "property": "relaxed structure and formation energy", "method": {"name": "r²SCAN", "program": "our DFT code", "known_error": "On alloys and other crystals with few anions or none in our tests, it missed measured formation enthalpies by 0.05 eV per atom and volumes by 1.5% on average. Its competing phases and elements may have used any of our builds. Put on one zero, their energies agreed within 0.13 meV per atom in nine of ten, but about one magnetic run in fifty ended in another state."}, "notes": ["A learned potential took the relaxation's first steps, and DFT finished it. No distortion of lower symmetry was looked for, except any that an order of spins or orbitals brings, so the crystal may be unstable against one.", "The values with spin–orbit coupling rest on a further run, with no atom moved. All the others leave it out. In our tests on six compounds, our DFT code and VASP differed by 0.01 eV per atom on average in the coupling's effect on the formation energy.", "The hull is built from a list of measured and predicted phases of these elements, in the same method. Most of those were relaxed by a learned potential and then loosely by DFT, which in a few left the potential's cell as it was.", "In our tests the cohesive energies of 22 transition metals missed by 0.4 eV per atom on average, and a compound carries its elements' errors in proportion.", "The states at the Fermi level are averaged over about 0.1 eV.", "The formation energy is relative to fcc Ca, fcc Pt and grey Sn.", "Our list of phases has no other structure of this formula, so none was compared.", "r²SCAN puts grey tin, the reference for Sn, about 0.1 eV per atom too far below white tin, the metal (against the real difference in Mehl et al., arXiv:2010.07168). So a metal's formation energy can be about 0.1 eV too high for each Sn atom, as our fit to measured intermetallics also finds, with a wide scatter. That changes its energy above the hull only where elemental Sn is a competing phase."], "values": {"formation_energy_eV_per_atom": -0.973, "energy_above_hull_meV_per_atom": 39, "cohesive_energy_eV_per_atom": 5.05, "band_gap_eV": 0.0, "states_at_fermi_level_per_eV_per_atom": 0.46, "unenhanced_sommerfeld_coefficient_mJ_per_K2_per_mol_of_atoms": 1.09, "density_g_per_cm3": 10.89, "volume_Å3_per_atom": 19.92, "magnetic_order": "none", "formation_energy_with_spin_orbit_eV_per_atom": -0.944, "band_gap_with_spin_orbit_eV": 0.0, "states_at_fermi_level_with_spin_orbit_per_eV_per_atom": 0.49, "dimensions_of_bonding": 3, "is_polar": false, "nearest_neighbours_Å": {"Pt–Sn": 2.7, "Ca–Pt": 3.16}, "neighbours": {"Ca": "9 Pt (3 at 3.16 and 6 at 3.25 Å), 4 Ca (1 at 3.21 and 3 at 3.45 Å) and 3 Sn at 3.31 Å", "Pt": "2 Sn at 2.70 Å, 4 Pt at 2.83 Å and 6 Ca (2 at 3.16 and 4 at 3.25 Å)", "Sn": "6 Pt at 2.70 Å and 6 Ca at 3.31 Å [icosahedron]"}, "lowest_mixture_of_other_formulas": [{"formula": "CaPt2", "space_group": "Fd-3m", "share_of_atoms": 0.5, "formation_energy_eV_per_atom": -1.024, "structure_is_from": "the Materials Project"}, {"formula": "CaPtSn", "space_group": "Pnma", "share_of_atoms": 0.5, "formation_energy_eV_per_atom": -1.0, "structure_is_from": "the Materials Project"}], "energy_above_that_mixture_meV_per_atom": 39}, "structure": {"cell": {"a": 5.66, "c": 12.925}, "sites": [["Ca", "6c", 0, 0, 0.3759], ["Pt", "9d", 0.5, 0, 0.5], ["Sn", "3a", 0, 0, 0]], "relaxed_in": "r²SCAN", "before_relaxation": {"source": "a calculated one from the Alexandria database", "space_group": "R-3m", "cell": {"a": 5.672, "c": 13.148}, "sites": [["Ca", "6c", 0, 0, 0.3765], ["Pt", "9d", 0.5, 0, 0.5], ["Sn", "3a", 0, 0, 0]]}}, "notes_on_the_results": {"notes": ["The relaxed crystal is itself among the listed phases, one from Alexandria.", "No lower state came from starting with parallel spins."]}, "run_times": {"relaxation_and_ground_state": ["The learned potential PET-MAD, first guess at the structure, which DFT may not use (6 atoms): 10 s on 4 vCPUs (AMD EPYC).", "Our DFT code, r²SCAN single point, 5 runs (6 atoms): from 6 s (7×7×7 k-mesh, light settings) to 13 s (7×7×7 k-mesh, spin-polarised, light settings) on 4 vCPUs (AMD EPYC), summing to 51 s.", "Our DFT code, r²SCAN relaxation (6 atoms, 7×7×7 k-mesh, 5 steps): 11 s on 4 vCPUs (AMD EPYC).", "Our DFT code, r²SCAN single point with band energies (6 atoms, 432 k-points, bands at 189 k-points): 24 s on 4 vCPUs (AMD EPYC).", "Our DFT code, r²SCAN single point with density of states (6 atoms, 175 k-points, 1,400-point k-mesh for the density of states): 18 s on 4 vCPUs (AMD EPYC).", "Our DFT code, r²SCAN+SOC single point with density of states (6 atoms, 175 k-points, 1,400-point k-mesh for the density of states): 18 s on 16 vCPUs (AMD EPYC).", "Together these used 12 vCPU-minutes."]}}